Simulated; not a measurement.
{"formula": "Pd2TiSn", "space_group": "I4/mmm", "property": "relaxed structure and formation energy", "method": {"name": "r²SCAN", "program": "dft", "known_error": "On alloys and other crystals with few anions or none in our tests, it missed measured formation enthalpies by 0.05 eV per atom and volumes by 1.5% on average. Its competing phases and elements may have used any of our builds. Put on one zero, their energies agreed within 0.13 meV per atom in nine of ten, but about one magnetic run in fifty ended in another state."}, "notes": ["A learned potential took the relaxation's first steps, and DFT finished it. No distortion of lower symmetry was looked for, except any that an order of spins or orbitals brings, so the crystal may be unstable against one.", "The values with spin–orbit coupling rest on a further run, with no atom moved. All the others leave it out.", "The hull is built from a list of measured and predicted phases of these elements, in the same method. Most of those were relaxed by a learned potential and then loosely by DFT, which in a few left the potential's cell as it was.", "In our tests the cohesive energies of 22 transition metals missed by 0.4 eV per atom on average, and a compound carries its elements' errors in proportion.", "The states at the Fermi level are averaged over about 0.1 eV.", "r²SCAN puts grey tin, the reference for Sn, about 0.1 eV per atom too far below white tin, the metal (against the real difference in Mehl et al., arXiv:2010.07168). So a metal's formation energy can be about 0.1 eV too high for each Sn atom, as our fit to measured intermetallics also finds, with a wide scatter. That changes its energy above the hull only where elemental Sn is a competing phase."], "values": {"formation_energy_eV_per_atom": -0.615, "energy_above_hull_meV_per_atom": 17, "cohesive_energy_eV_per_atom": 4.65, "band_gap_eV": 0.0, "states_at_fermi_level_per_eV_per_atom": 0.48, "unenhanced_sommerfeld_coefficient_mJ_per_K2_per_mol_of_atoms": 1.14, "density_g_per_cm3": 9.55, "volume_Å3_per_atom": 16.49, "magnetic_order": "none", "formation_energy_with_spin_orbit_eV_per_atom": -0.611, "band_gap_with_spin_orbit_eV": 0.0, "states_at_fermi_level_with_spin_orbit_per_eV_per_atom": 0.48, "dimensions_of_bonding": 3, "is_polar": false, "nearest_neighbours_Å": {"Pd–Sn": 2.79, "Pd–Ti": 2.79}, "neighbours": {"Pd": "4 Ti at 2.79 Å, 4 Sn at 2.79 Å and 4 Pd at 3.04 Å [cuboctahedron]", "Ti": "8 Pd at 2.79 Å and 4 Sn at 3.04 Å [cuboctahedron]", "Sn": "8 Pd at 2.79 Å and 4 Ti at 3.04 Å [cuboctahedron]"}, "lowest_mixture_of_other_formulas": [{"formula": "TiPd3Sn", "space_group": "Cmcm", "share_of_atoms": 0.625, "formation_energy_eV_per_atom": -0.63, "structure_is_from": "Alexandria"}, {"formula": "TiPdSn", "space_group": "F-43m", "share_of_atoms": 0.375, "formation_energy_eV_per_atom": -0.635, "structure_is_from": "the Materials Project"}], "energy_above_that_mixture_meV_per_atom": 17}, "structure": {"cell": {"a": 4.305, "c": 7.118}, "sites": [["Pd", "4d", 0, 0.5, 0.25], ["Ti", "2a", 0, 0, 0], ["Sn", "2b", 0, 0, 0.5]], "relaxed_in": "r²SCAN", "before_relaxation": {"source": "a calculated one from the Alexandria database", "space_group": "I4/mmm", "cell": {"a": 4.331, "c": 7.185}, "sites": [["Pd", "4d", 0, 0.5, 0.25], ["Ti", "2a", 0, 0, 0], ["Sn", "2b", 0, 0, 0.5]]}}, "notes_on_the_results": {"notes": ["The formation energy is relative to fcc Pd (ferromagnetic in r²SCAN, unlike the real metal; the moments lower that metal by about 10 meV per Pd atom), ω-Ti (lower in r²SCAN than its usual form) and grey Sn.", "Another structure of this formula, one from the Materials Project in space group Fm-3m, lies 8 meV per atom above the crystal.", "No lower state came from starting with parallel or opposed spins."]}, "run_times": {"relaxation_and_ground_state": ["The learned potential PET-MAD, first guess at the structure, which DFT may not use (4 atoms): 13 s on 4 vCPUs (AMD EPYC).", "r²SCAN single point, 8 runs: from 3 s (4 atoms, 128 k-points, spin-polarised) to 16 s (8 atoms, 256 k-points, spin-polarised, light settings) on 4 vCPUs (AMD EPYC), summing to 62 s.", "r²SCAN relaxation (4 atoms, 600 k-points, 5 steps): 7 s on 4 vCPUs (AMD EPYC).", "r²SCAN relaxation (4 atoms, 3,456 k-points, 7 steps): 15 s on 16 vCPUs (Intel Xeon).", "r²SCAN single point with band energies (4 atoms, 9×9×9 k-mesh, bands at 307 k-points): 7 s on 4 vCPUs (AMD EPYC).", "r²SCAN single point with density of states (4 atoms, 2,048 k-points): 8 s on 4 vCPUs (AMD EPYC).", "r²SCAN+SOC single point with density of states (4 atoms, 2,048 k-points): 15 s on 16 vCPUs (Intel Xeon).", "Together these used 14 vCPU-minutes."]}}